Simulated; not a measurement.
{"material": "amorphous SiO₂/largely crystalline HfO₂ with an oxide layer of 75% La and 25% Ga", "family": "dipole layers between amorphous silica and largely crystalline hafnia", "design": {"dopant": "La", "codopant": "Ga", "share": 25}, "added_cations_1e14_per_cm2": {"Ga": 1.81, "La": 5.44}, "method": "Learned potentials made this structure. NEP89 quenched the two films, and PET-MAD relaxed them, and then, with every mass set to 25 u, melted the middle of the stack at 5000 K, held it at 3200 K for 4.5 ps, cooled it to 1400 K in 9 ps and then to 100 K, and relaxed it. r²SCAN at 500 eV (PAW, Γ point, dipole correction) then relaxed it for up to 12 steps, towards 0.12 eV/Å. Atoms tagged 0 stayed where the potentials put them, and those tagged 2 moved as one body. The undoped stacks' and crystalline oxides' values were calculated beforehand in the DFT code, with the same PAW files. A threshold shift is the vacuum step of a blank, which is the same stack with a layer of HfO₂, less this stack's.", "check_against_measurements": "This method missed its check: for six elements, differences between mean shifts were 0.32 V off, where 0.25 was allowed and predicting no change gives 0.44. That supports a large change's direction, and not its size. The other quantities are unchecked. No measured shift was compared for Ga.", "limits": "There is no silicon channel, gate metal or fixed charge, and the layer was put at the interface by hand. The potentials have no explicit long-range electrostatics. PET-MAD's energies favour large dipoles more than r²SCAN's do, so it probably exaggerates differences between layers. The slab's free faces can set its gap. The melt's height is fixed by an assumed volume for each oxide, which the added thickness mostly repeats.", "note": "This is one small glass. Its step scatters from glass to glass by 0.6 to 1.2 V, depending on the layer, so only the mean of many is a prediction. A state's shares are as the DFT code divides it among the atoms, and another division would give other shares.", "zero_of_the_shifts": "The blank only adds HfO₂ to HfO₂, which should shift nothing, yet its vacuum step lies 0.26 ± 0.05 V from that of the stack with no layer, for an unknown cause. So the zero of these shifts is unsure by about that much, and those from the blank were mostly more negative than the measured ones.", "threshold_shift_of_all_cells_V": {"mean": -0.557, "standard_error": 0.062, "cells": 128, "mean_from_the_stack_with_no_layer": -0.292}, "r2SCAN": {"vacuum_step_hafnia_less_silica_eV": -1.638, "slab_gap_eV": 3.825, "highest_filled_state_shares": {"O": 0.96, "Si": 0.0, "Hf": 0.04, "La": 0.0, "Ga": 0.0}, "lowest_empty_state_shares": {"O": 0.22, "Si": 0.0, "Hf": 0.14, "La": 0.64, "Ga": 0.0}, "threshold_shift_V": 0.079, "largest_force_left_eV_per_angstrom": 0.053, "dopants": {"Ga": {"effective_coordination_number": 3.97, "oxygen_bond_angstrom": 1.837, "share_of_its_oxygens_on_Si": 0.62, "share_of_its_oxygens_on_Hf": 0.38}, "La": {"effective_coordination_number": 5.41, "oxygen_bond_angstrom": 2.446, "share_of_its_oxygens_on_Si": 0.44, "share_of_its_oxygens_on_Hf": 0.75}}, "Si_O_Si_bridges": 37, "oxygens_on_one_Si": 22, "O_O_bonds": 0}, "structure_from_the_learned_potentials": {"cell_angstrom": [10.5, 10.5, 29.0], "elements": "O O Si O O O O Si Si O O Si O O O Si O O Si Si Si O O Si O O O Si O O Si Si O O O O O Si Si O O O Si Si O O Si O O Si O O O O O O O O O Si O Si Si O O O O Si Si O O Si O Hf O Hf O Hf Hf O O Hf Hf O O O O Hf O O O O O O O Hf O Hf O Hf O Hf O O Hf O O Hf O O O Hf O Hf O O O O O Hf O O O Hf O O O O Hf Hf O Hf Hf Hf O O O Hf O O O O O Hf O La O O O La La Ga O O La La Ga O O O O O O La", "tags": "01110100010100111001001000001100110001001010111011101010000110101111011111221112112122221122211211111212211122222222111112111212122112122221122211111111111111111111", "positions_angstrom": [[2.293, 9.936, 7.034], [7.966, 0.492, 9.542], [4.742, 5.534, 11.496], [5.659, 4.13, 11.825], [10.026, 10.475, 7.24], [9.557, 6.361, 11.994], [7.614, 9.796, 5.931], [3.198, 8.731, 6.44], [0.568, 2.601, 8.508], [8.068, 4.362, 12.875], [9.346, 1.275, 5.143], [0.025, 0.277, 17.236], [1.461, 1.271, 8.515], [9.196, 4.045, 5.274], [7.519, 4.709, 10.109], [6.893, 6.111, 9.526], [8.857, 7.81, 15.756], [6.15, 9.936, 8.086], [1.002, 10.329, 7.934], [7.157, 1.406, 14.829], [3.392, 6.002, 7.316], [3.493, 7.612, 7.593], [5.96, 2.07, 13.971], [0.441, 7.893, 5.64], [5.853, 1.203, 6.125], [0.282, 7.858, 7.281], [1.754, 5.787, 7.383], [6.083, 5.442, 6.582], [8.117, 7.157, 9.772], [5.539, 0.352, 10.643], [0.398, 6.431, 8.092], [9.341, 2.633, 6.063], [1.083, 4.884, 17.918], [3.657, 2.68, 10.16], [2.081, 8.043, 5.368], [0.166, 2.857, 6.966], [4.703, 9.292, 5.958], [3.072, 4.039, 9.575], [6.062, 10.117, 6.47], [10.09, 9.16, 5.059], [7.792, 2.397, 11.25], [6.029, 2.026, 8.586], [1.844, 2.944, 13.982], [9.2, 10.286, 5.834], [0.816, 9.565, 9.394], [1.499, 3.794, 9.155], [0.303, 9.834, 10.914], [9.614, 5.577, 7.496], [9.979, 0.722, 11.188], [7.307, 3.922, 11.531], [9.721, 2.551, 9.407], [6.267, 6.156, 8.025], [3.368, 3.434, 13.7], [4.55, 5.86, 6.115], [1.41, 9.692, 12.072], [10.116, 6.56, 5.128], [7.469, 5.895, 5.809], [5.995, 3.833, 6.586], [8.076, 2.392, 7.043], [6.344, 0.547, 9.281], [10.046, 9.89, 20.332], [9.087, 5.544, 5.919], [8.862, 1.555, 10.344], [3.85, 4.76, 8.286], [9.618, 8.702, 11.167], [3.33, 5.142, 10.803], [5.653, 6.446, 10.511], [9.514, 7.161, 10.619], [6.465, 2.39, 7.068], [0.731, 1.636, 17.968], [0.246, 6.667, 9.666], [10.362, 7.243, 15.28], [6.38, 4.242, 20.187], [7.194, 1.946, 17.683], [4.674, 0.509, 21.932], [8.166, 1.771, 23.511], [5.883, 3.404, 17.537], [1.106, 5.583, 19.785], [4.55, 7.322, 14.588], [6.412, 2.922, 23.94], [3.267, 9.154, 14.579], [4.713, 9.875, 16.12], [9.912, 4.356, 22.408], [0.687, 9.488, 17.958], [4.674, 5.759, 21.926], [9.919, 0.48, 23.885], [1.163, 0.514, 21.927], [4.668, 7.018, 23.508], [6.207, 6.193, 15.264], [6.704, 8.256, 17.434], [9.922, 8.172, 23.938], [8.17, 8.487, 22.125], [4.671, 8.486, 22.119], [3.737, 2.067, 19.003], [8.0, 2.539, 15.704], [4.667, 1.771, 23.511], [6.498, 1.262, 19.381], [5.266, 7.848, 18.719], [3.546, 1.025, 16.169], [4.595, 4.059, 19.115], [3.445, 4.071, 17.258], [1.164, 1.772, 23.51], [8.314, 5.615, 17.557], [1.163, 3.238, 22.118], [1.166, 7.022, 23.505], [2.287, 7.138, 19.033], [10.269, 7.211, 19.764], [1.515, 9.97, 14.077], [6.423, 0.481, 23.882], [4.666, 3.233, 22.116], [2.916, 5.729, 23.87], [9.919, 9.608, 22.411], [8.162, 5.764, 21.928], [2.915, 4.352, 22.406], [8.164, 3.237, 22.12], [1.158, 5.762, 21.925], [0.129, 8.361, 14.119], [2.844, 4.491, 20.22], [4.596, 9.824, 18.14], [2.557, 2.284, 17.244], [4.562, 5.971, 18.448], [2.916, 8.169, 23.936], [2.936, 9.701, 20.287], [4.719, 0.418, 19.798], [6.076, 9.273, 20.177], [6.417, 5.729, 23.884], [9.905, 4.425, 20.293], [6.416, 8.171, 23.941], [1.229, 8.747, 19.676], [6.422, 9.604, 22.414], [8.174, 0.514, 21.929], [2.739, 6.152, 17.112], [8.026, 5.17, 19.553], [6.415, 4.356, 22.41], [4.579, 6.403, 12.836], [9.914, 2.923, 23.938], [2.916, 0.48, 23.878], [8.168, 7.019, 23.512], [2.915, 2.92, 23.936], [0.4, 0.214, 15.683], [6.985, 6.868, 19.576], [1.169, 8.488, 22.114], [9.913, 5.73, 23.88], [2.92, 9.604, 22.411], [1.96, 1.363, 13.537], [8.14, 8.779, 13.596], [8.081, 0.361, 14.038], [9.944, 5.721, 14.76], [5.905, 8.878, 14.653], [8.331, 8.752, 19.243], [5.104, 4.014, 15.219], [7.425, 6.832, 16.476], [4.13, 7.866, 16.711], [6.4, 0.667, 16.167], [4.347, 1.74, 12.012], [9.874, 3.994, 16.513], [9.81, 4.917, 13.06], [3.445, 5.792, 15.29], [1.081, 7.076, 16.296], [8.606, 3.147, 18.528], [8.989, 0.456, 17.831], [0.641, 3.7, 13.187], [1.478, 3.038, 15.603], [9.743, 1.785, 20.051]]}, "structure_after_r2SCAN": {"cell_angstrom": [10.5, 10.5, 29.0], "elements": "O O Si O O O O Si Si O O Si O O O Si O O Si Si Si O O Si O O O Si O O Si Si O O O O O Si Si O O O Si Si O O Si O O Si O O O O O O O O O Si O Si Si O O O O Si Si O O Si O Hf O Hf O Hf Hf O O Hf Hf O O O O Hf O O O O O O O Hf O Hf O Hf O Hf O O Hf O O Hf O O O Hf O Hf O O O O O Hf O O O Hf O O O O Hf Hf O Hf Hf Hf O O O Hf O O O O O Hf O La O O O La La Ga O O La La Ga O O O O O O La", "tags": "01110100010100111001001000001100110001001010111011101010000110101111011111221112112122221122211211111212211122222222111112111212122112122221122211111111111111111111", "positions_angstrom": [[2.293, 9.936, 7.034], [7.965, 0.474, 9.536], [4.702, 5.455, 11.414], [5.589, 4.052, 11.723], [10.026, 10.475, 7.24], [9.445, 6.372, 11.941], [7.614, 9.796, 5.931], [3.198, 8.731, 6.44], [0.568, 2.601, 8.508], [7.942, 4.383, 12.817], [9.346, 1.275, 5.143], [-0.146, 0.258, 17.017], [1.461, 1.271, 8.515], [9.196, 4.045, 5.274], [7.485, 4.662, 10.056], [6.88, 6.079, 9.511], [8.714, 7.736, 15.542], [6.15, 9.936, 8.086], [1.002, 10.329, 7.934], [7.015, 1.344, 14.595], [3.392, 6.002, 7.316], [3.493, 7.612, 7.593], [5.798, 1.994, 13.761], [0.441, 7.893, 5.64], [5.853, 1.203, 6.125], [0.282, 7.858, 7.281], [1.754, 5.787, 7.383], [6.083, 5.442, 6.582], [8.089, 7.137, 9.721], [5.526, 0.306, 10.61], [0.398, 6.431, 8.092], [9.341, 2.633, 6.063], [0.911, 4.836, 17.656], [3.615, 2.62, 10.03], [2.081, 8.043, 5.368], [0.166, 2.857, 6.966], [4.703, 9.292, 5.958], [3.045, 4.009, 9.524], [6.062, 10.117, 6.47], [10.09, 9.16, 5.059], [7.81, 2.375, 11.237], [6.029, 2.026, 8.586], [1.679, 2.871, 13.765], [9.2, 10.286, 5.834], [0.826, 9.527, 9.351], [1.467, 3.811, 9.132], [0.278, 9.799, 10.846], [9.614, 5.577, 7.496], [10.002, 0.701, 11.138], [7.234, 3.87, 11.47], [9.714, 2.549, 9.395], [6.267, 6.156, 8.025], [3.196, 3.365, 13.462], [4.55, 5.86, 6.115], [1.408, 9.598, 11.96], [10.116, 6.56, 5.128], [7.469, 5.895, 5.809], [5.995, 3.833, 6.586], [8.076, 2.392, 7.043], [6.346, 0.546, 9.268], [9.872, 9.822, 20.074], [9.087, 5.544, 5.919], [8.868, 1.542, 10.324], [3.85, 4.76, 8.286], [9.57, 8.7, 11.076], [3.28, 5.093, 10.749], [5.638, 6.412, 10.493], [9.479, 7.152, 10.562], [6.465, 2.39, 7.068], [0.536, 1.634, 17.726], [0.242, 6.654, 9.665], [10.244, 7.21, 15.109], [6.204, 4.174, 19.931], [6.998, 1.896, 17.44], [4.496, 0.44, 21.664], [7.988, 1.702, 23.243], [5.693, 3.337, 17.283], [0.919, 5.521, 19.519], [4.407, 7.26, 14.446], [6.234, 2.853, 23.672], [3.152, 9.108, 14.426], [4.579, 9.829, 15.9], [9.735, 4.288, 22.141], [0.565, 9.488, 17.725], [4.496, 5.69, 21.659], [9.742, 0.412, 23.618], [0.985, 0.446, 21.66], [4.49, 6.95, 23.241], [6.033, 6.111, 15.122], [6.544, 8.206, 17.191], [9.744, 8.103, 23.67], [7.992, 8.418, 21.857], [4.493, 8.417, 21.852], [3.566, 1.995, 18.766], [7.841, 2.475, 15.475], [4.489, 1.702, 23.244], [6.34, 1.204, 19.144], [5.104, 7.773, 18.485], [3.416, 0.989, 15.937], [4.411, 3.998, 18.877], [3.271, 4.007, 17.032], [0.986, 1.703, 23.242], [8.186, 5.562, 17.334], [0.985, 3.17, 21.851], [0.988, 6.953, 23.237], [2.121, 7.07, 18.824], [10.089, 7.156, 19.49], [1.392, 9.903, 13.944], [6.245, 0.412, 23.615], [4.488, 3.164, 21.849], [2.738, 5.66, 23.603], [9.741, 9.54, 22.144], [7.984, 5.696, 21.66], [2.737, 4.283, 22.138], [7.986, 3.169, 21.853], [0.98, 5.693, 21.657], [0.01, 8.321, 13.944], [2.648, 4.41, 19.961], [4.438, 9.762, 17.903], [2.4, 2.222, 17.015], [4.382, 5.901, 18.228], [2.739, 8.1, 23.669], [2.769, 9.636, 20.031], [4.556, 0.356, 19.544], [5.919, 9.218, 19.936], [6.239, 5.661, 23.616], [9.734, 4.354, 20.034], [6.239, 8.102, 23.674], [1.067, 8.688, 19.422], [6.244, 9.536, 22.146], [7.996, 0.445, 21.662], [2.576, 6.089, 16.892], [7.855, 5.099, 19.303], [6.237, 4.287, 22.143], [4.516, 6.291, 12.754], [9.736, 2.854, 23.67], [2.739, 0.411, 23.611], [7.99, 6.95, 23.245], [2.738, 2.852, 23.668], [0.206, 0.206, 15.462], [6.795, 6.792, 19.317], [0.991, 8.42, 21.847], [9.735, 5.662, 23.613], [2.742, 9.536, 22.144], [1.801, 1.288, 13.348], [7.967, 8.724, 13.376], [7.941, 0.321, 13.786], [9.911, 5.66, 14.629], [5.776, 8.816, 14.441], [8.172, 8.672, 18.972], [4.915, 3.954, 14.967], [7.285, 6.769, 16.268], [3.992, 7.789, 16.519], [6.267, 0.593, 15.925], [4.15, 1.594, 11.888], [9.72, 3.879, 16.285], [9.702, 4.885, 12.933], [3.239, 5.739, 15.071], [0.956, 7.125, 16.14], [8.404, 3.095, 18.283], [8.816, 0.398, 17.607], [0.472, 3.61, 12.969], [1.333, 2.984, 15.38], [9.506, 1.704, 19.81]]}, "run_times": ["melt and quench of 2 cells with the learned potential PET-MAD, 64 runs (164 atoms): 2,234 to 7,259 s each on 4 vCPUs (AMD EPYC, Intel Xeon).", "r²SCAN relaxation, 128 runs (164 atoms): 120 to 1,363 s each on 16 vCPUs (AMD EPYC, Intel Xeon).", "HSE06 single point, 4 runs (164 atoms): 431 to 812 s each on 16 vCPUs (AMD EPYC, Intel Xeon)."]}